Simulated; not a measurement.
{"material": "A free film of brookite (Pbca) TiO2 with (210) faces, 3 layers of cations thick, at its crystal's own lattice, bare", "series": ["A free film of brookite (Pbca) TiO2 with (210) faces, at its crystal's own lattice, bare. What changes is the thickness."], "method": "Plane-wave PAW DFT in VASP 6.6.1, with static nuclei and a 600 eV cutoff, on a neutral periodic film of Ti24O48 with 14 Å of vacuum and a dipole correction. It was cut from the crystal's r²SCAN+rVV10 structure (indexed on a cell of 9.167, 5.441 and 5.123 Å at 90.0°, 90.0° and 90.0°), with a face of 5.123 × 14.229 Å at 90.0°. Energies are on a 2×1 k-mesh that is shifted off Γ. Levels are on a 2×2 one with Γ, which can miss a band's edge, and so are HSE06's energies, as differences from r²SCAN+rVV10's. One-shot HSE06 is HSE06's energy and levels on r²SCAN+rVV10's orbitals, without self-consistency. There is no vibrational energy, substrate or electrode. The learned potential PET-MAD, with an electrostatic term of ours, relaxed 624 arrangements of a face on 2 cuts of the crystal, with the inside held, and then 27 whole films. With its steps, r²SCAN+rVV10 relaxed 1 structure. No larger cell was searched, and no other phase unless the film fell into it. Every atom was free, with no symmetry. The other functionals' values are single points on that structure and on its crystal's. By our own marks, a film keeps its phase if at most a twentieth of its middle layers' bonds break, as few are new, and as vectors they lie within 0.35 Å of the crystal's on average. A bond that moves by over 1.2 Å counts as broken.", "known_errors": ["r²SCAN+rVV10's bare surface energies, as means over Wulff shapes, against 17 measured on oxides, nearly all by calorimetry on powders: 28% off on average (our mark is 25%), and 7 are too large in size; the changes between them are 79% off (mark 50%), and 37 of 49 go the right way. This missed our marks. The measurements disagree too: monoclinic ZrO2 has 3.45 J/m² by its heat of solution (Radha et al., 2009), and 1.93 by that of adsorbing water (Drazin and Castro, 2015).", "r²SCAN+rVV10's shifts of the outer atoms, against 18 from diffraction on TiO2, Al2O3, MgO and ZnO: 64% off on average (our mark is 40%), and 12 are too large in size; 16 of 18 have the right sign. This missed our marks.", "The crystals' ionisation energies in HSE06, one-shot or self-consistent, against 9 from photoemission on oxides and GaN: 7% off on average (our mark is 10%), and 3 are too large in size; the changes between them are 71% off (mark 50%), and 24 of 27 go the right way. This missed our marks.", "A search with twice the effort, from another seed, found a lower form, by over 0.02 J/m², in 0 of 40 bare films that keep their phase. The largest gain was 0.00 J/m², or 0% of their mean surface energy.", "The records give the forms so found, but a film with no such start may have missed as much.", "In PBEsol, Quantum ESPRESSO's energies for each area differ from VASP's by 1.1% on average, in 82 of our bare films.", "On average over the 83 of our bare TiO2 films that had both, one-shot HSE06 differs from self-consistent HSE06 by 1.2% in the energy for each area, -0.04 eV (-0.4%) in the ionisation energy and +0.40 eV (+10.1%) in the gap.", "All these functionals put the anatase, brookite and α-PbO₂-type crystals under rutile, but calorimetry has the first two 27 and 7 meV per cation over it (Ranade et al., 2002), so comparisons of TiO2's phases are biased against rutile."], "thickness_at_the_crystal's_density_nm": 1.05, "r²SCAN+rVV10_phase": "Of the 72 bonds that its middle has as cut, it has broken 0, and it has made 0 new. As vectors they lie 0.20 Å from the crystal's. The coordination there is 5.8. So it keeps its phase.", "energies": {"about": "The film's energy over that of its crystal, for the area of its two faces, so it's their mean.", "surface_energy_J_per_m2": {"r²SCAN+rVV10": 1.073, "r²SCAN": 0.87, "PBEsol": 0.757, "LDA": 0.938, "one-shot HSE06": 0.729, "spread_as_percent_of_the_main_value": 32}, "the_compound's_usual_phase": "rutile (P4₂/mnm)", "the_film's_energy_over_that_phase's_crystal_meV_per_cation": {"r²SCAN+rVV10": 391.2, "r²SCAN": 301.3, "PBEsol": 244.9, "LDA": 324.1, "one-shot HSE06": 233.7}, "its_own_crystal's_part_of_that_meV_per_cation": {"r²SCAN+rVV10": -15.8, "r²SCAN": -28.7, "PBEsol": -41.9, "LDA": -31.7, "one-shot HSE06": -42.7}}, "r²SCAN+rVV10_stress": {"about": "The film's stress beyond its crystal's, as the mean of its two faces. It's positive where a face would shrink, and x is along the cell's first axis.", "surface_stress_N_per_m": {"xx": -2.88, "yy": 0.16, "xy": 0.0}}, "levels_eV": {"the_top's_vacuum_over_the_bottom's": {"r²SCAN+rVV10": 0.0, "r²SCAN": 0.0, "PBEsol": 0.0, "LDA": 0.0}, "about_the_edges": "Against the vacuum beside each face. The film's own edges are its last filled and first empty levels, wherever in the film they lie. The crystal's edges are those of the bulk, placed by the mean potential at the middle layers' cations, so they leave out surface states and confinement.", "the_film's_own_edges": {"r²SCAN+rVV10": {"top": {"ionisation_energy": 7.66, "electron_affinity": 4.71}, "bottom": {"ionisation_energy": 7.66, "electron_affinity": 4.71}, "gap": 2.95}, "one-shot HSE06": {"top": {"ionisation_energy": 8.35, "electron_affinity": 3.86}, "bottom": {"ionisation_energy": 8.35, "electron_affinity": 3.86}, "gap": 4.49}}, "the_crystal's_edges": {"r²SCAN+rVV10": {"top": {"ionisation_energy": 7.52, "electron_affinity": 4.8}, "bottom": {"ionisation_energy": 7.52, "electron_affinity": 4.8}, "gap": 2.72}, "one-shot HSE06": {"top": {"ionisation_energy": 8.2, "electron_affinity": 3.97}, "bottom": {"ionisation_energy": 8.21, "electron_affinity": 3.98}, "gap": 4.23}}}, "r²SCAN+rVV10_structure": {"about": "Coordinations are Hoppe's effective ones, with their weighted bond lengths. An anion's charge is Bader's, with its hydrogens'. A face's anions are those down to 1.2 Å under its outer layer of cations.", "space_group_within_0.05_A": "P2_1/c", "its_cut_leaves_two_like_faces": true, "the_crystal": {"coordination": 5.8, "bond_A": 1.943, "bader_charge_e": 2.35, "anions": ["16 O on 3 cations at 1.96 Å, -1.18 e"]}, "layers_of_cations_from_the_top": {"coordination": [5.1, 5.8, 5.1], "bond_A": [1.91, 1.937, 1.91], "bader_charge_e": [2.3, 2.34, 2.3]}, "spacings_between_them_A": [3.491, 3.491], "their_changes_from_the_crystal's_percent": [-0.4, -0.4], "each_face's_anions_and_any_foreign_ones_inside": {"top": ["4 O on 2 cations at 1.82 Å, -1.03 e", "8 O on 3 cations at 1.96 Å, -1.21 e"], "bottom": ["4 O on 2 cations at 1.82 Å, -1.03 e", "8 O on 3 cations at 1.96 Å, -1.21 e"]}, "cell_A": [[5.123, 0.0, 0.0], [0.0, 14.229, 0.0], [0.0, 0.0, 23.3]], "fractional_positions": {"O": "0.4439 0.7282 0.7006; 0.0538 0.2281 0.7006; 0.6594 0.4837 0.6985; 0.8386 0.9838 0.6984; 0.3201 0.0473 0.6753; 0.1777 0.5473 0.6753; 0.9680 0.8030 0.6685; 0.5297 0.3030 0.6684; 0.4652 0.8875 0.6398; 0.0326 0.3875 0.6398; 0.8113 0.6437 0.6335; 0.6864 0.1437 0.6334; 0.3177 0.7008 0.5979; 0.1799 0.2008 0.5978; 0.5361 0.4657 0.5960; 0.9617 0.9657 0.5959; 0.0394 0.5200 0.5530; 0.4582 0.0200 0.5530; 0.6831 0.7831 0.5514; 0.8144 0.2832 0.5514; 0.3111 0.3434 0.5194; 0.1863 0.8434 0.5194; 0.5375 0.5999 0.5113; 0.9599 0.0999 0.5112; 0.4599 0.1821 0.4887; 0.0375 0.6821 0.4887; 0.8111 0.9386 0.4806; 0.6863 0.4386 0.4806; 0.1829 0.4988 0.4486; 0.3143 0.9988 0.4486; 0.5392 0.7620 0.4470; 0.9581 0.2620 0.4470; 0.4613 0.3163 0.4040; 0.0357 0.8163 0.4040; 0.8175 0.5812 0.4022; 0.6796 0.0812 0.4021; 0.3110 0.6383 0.3666; 0.1860 0.1383 0.3665; 0.9648 0.3945 0.3602; 0.5321 0.8945 0.3602; 0.4676 0.4790 0.3316; 0.0294 0.9790 0.3315; 0.6773 0.7347 0.3247; 0.8197 0.2347 0.3247; 0.3381 0.2983 0.3016; 0.1588 0.7982 0.3016; 0.9435 0.5539 0.2994; 0.5535 0.0539 0.2994", "Ti": "0.1596 0.6810 0.6640; 0.3382 0.1810 0.6640; 0.3838 0.4312 0.6619; 0.1141 0.9312 0.6619; 0.6332 0.7664 0.6376; 0.8645 0.2664 0.6376; 0.8578 0.5126 0.6359; 0.6400 0.0126 0.6359; 0.3507 0.4747 0.5167; 0.1468 0.9747 0.5167; 0.3680 0.7226 0.5152; 0.1295 0.2226 0.5152; 0.8681 0.5594 0.4848; 0.6294 0.0593 0.4848; 0.6468 0.3073 0.4834; 0.8506 0.8073 0.4833; 0.1396 0.2694 0.3641; 0.3574 0.7694 0.3641; 0.1328 0.5156 0.3624; 0.3642 0.0156 0.3624; 0.6136 0.3508 0.3381; 0.8833 0.8508 0.3381; 0.6592 0.6010 0.3360; 0.8378 0.1010 0.3360"}}, "run_times": ["a crystal's r²SCAN+rVV10 relaxation in VASP, with steps from PET-MAD, 2 runs (12 to 24 atoms): 394 to 976 s each on 16 vCPUs (AMD EPYC, Intel Xeon).", "a search of the faces with the learned potential PET-MAD, 3 runs (72 atoms): 238 to 384 s each on 16 vCPUs (AMD EPYC, Intel Xeon).", "a film's r²SCAN+rVV10 relaxation in VASP, with steps from PET-MAD (72 atoms): 1,711 s on 16 vCPUs (AMD EPYC).", "relaxations with the learned potential PET-MAD (72 atoms): 28 s on 8 vCPUs (AMD EPYC).", "a film's single points in VASP, in r²SCAN+rVV10, r²SCAN, PBEsol and the LDA, with Bader's charges by critic2 (72 atoms): 2,454 s on 16 vCPUs (AMD EPYC).", "a film's one-shot HSE06 single point in VASP, after one in r²SCAN+rVV10 (72 atoms): 2,054 s on 32 vCPUs (AMD EPYC).", "a crystal's single points in VASP, in r²SCAN+rVV10, r²SCAN, PBEsol and the LDA, with Bader's charges by critic2, 2 runs (24 atoms): 640 to 696 s each on 16 vCPUs (AMD EPYC).", "a crystal's one-shot HSE06 single point in VASP, after one in r²SCAN+rVV10, 2 runs (24 atoms): 318 to 1,116 s each on 16 vCPUs (AMD EPYC, Intel Xeon).", "a crystal's r²SCAN+rVV10 relaxation in VASP, with steps from PET-MAD, 2 runs (6 atoms): 218 to 370 s each on 8 vCPUs (AMD EPYC, Intel Xeon).", "a crystal's single points in VASP, in r²SCAN+rVV10, r²SCAN, PBEsol and the LDA, with Bader's charges by critic2 (6 atoms): 170 s on 8 vCPUs (AMD EPYC).", "a crystal's one-shot HSE06 single point in VASP, after one in r²SCAN+rVV10 (6 atoms): 351 s on 8 vCPUs (AMD EPYC)."]}